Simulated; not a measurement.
{"formula": "TiBe", "space_group": "Pm-3m", "property": "Bader charges", "method": {"name": "r²SCAN, with Bader's analysis of the density", "program": "our DFT code", "known_error": "In our tests on over 100 crystals, our DFT code's and VASP's mean charges of an element differed by 0.01 e in the median, and by about 0.3 e at most, in perchlorates, where our DFT code's match a calculation with all the electrons."}, "notes": ["A Bader charge is not an oxidation state: in a salt it's usually smaller, and in an alloy it also counts how the atoms share the space.", "Our own script averages the atoms' charges, and gives any maximum of the density on a bond between two like atoms of a non-metal or metalloid to those atoms.", "Electrons between the atoms, as in an electride, count as an atom's unless the density has a maximum there."], "structure": {"cell": {"a": 2.928}, "sites": [["Ti", "1a", 0, 0, 0], ["Be", "1b", 0.5, 0.5, 0.5]], "relaxed_in": "r²SCAN", "starting_structure": "a calculated one from the Materials Project"}, "values": {"mean_charges_e": {"Ti": 0.96, "Be": -0.96}, "mean_basin_volumes_Å3": {"Ti": 11.8, "Be": 13.3}}, "ground_state": {"method": "r²SCAN", "program": "our DFT code", "energy_above_hull_meV_per_atom": 27, "magnetic_order": "none"}, "run_times": {"this_property": ["Our DFT code, r²SCAN single point with Bader charges (2 atoms, 8,788 k-points): 4 s on 4 vCPUs (AMD EPYC)."]}}